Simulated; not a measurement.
{"formula": "YB2", "space_group": "P6/mmm", "property": "dilute substitutional solute", "of": {"solute": "Ba", "on_the_site_of": "Y"}, "method": {"name": "r²SCAN supercell, relaxed in a fixed cell and corrected for its strain", "program": "our DFT code", "known_error": "In pure non-magnetic metals, plain r²SCAN missed 22 measured heats of solution by 0.13 eV on average and up to 0.5, 32 changes of volume by 0.6 Å³ and up to 3.8, with transition metals' the worst, and 18 bindings with a vacancy by 0.07 eV and up to 0.2, and all three heats at saturation were 0.3 to 0.7 eV too high; no compound was checked."}, "notes": ["One atom of Ba took the place of one of Y in a supercell of 54 atoms that repeats every 9.6 Å, and the atoms were relaxed in the fixed cell."], "values": {"replaces": "Y", "heat_of_solution_from_its_element_eV": 4.86, "chemical_potential_of_the_replaced_atom_for_that_heat_from_its_element_eV": -0.08, "heat_of_solution_at_saturation_eV": 4.86, "change_of_volume_Å3_per_solute_atom": 8.9, "strongest_binding_with_a_neighbouring_vacancy_that_is_not_rare_at_that_chemical_potential_eV": 1.27, "that_vacancy_is_of": "B"}, "structure": {"cell": {"a": 3.299, "c": 3.866}, "sites": [["Y", "1a", 0, 0, 0], ["B", "2d", "1/3", "2/3", 0.5]], "relaxed_in": "r²SCAN", "starting_structure": "a measured one from the Crystallography Open Database"}, "ground_state": {"method": "r²SCAN", "program": "our DFT code", "energy_above_hull_meV_per_atom": 0, "magnetic_order": "none"}, "repeats": [{"of": "a solute", "report": ["Ba as a solute, by VASP in r²SCAN, with the atoms where our DFT code left them, and our DFT code's values in brackets: its heat of solution is 4.88 eV (4.86), its heat at saturation is 4.88 eV (4.86), it changes the volume by 8.9 Å³ (8.9) and its binding energy with the vacancy is 1.27 eV (1.27).", "Only the sites that gave those values were repeated. The repeat keeps the first calculation's atoms and supercell, so it doesn't show whether a lower form was missed, or test the supercell's size. It takes the first calculation's corrections for finer k-points and for the cell's swelling, its bulk modulus, and its chemical potentials as counted from the elements."], "run_times": {"this_calculation": ["Our DFT code, r²SCAN single point (3 atoms, 486 k-points): 4 s on 4 vCPUs (AMD EPYC)."]}}], "notes_on_the_results": {"notes": ["Its heat of solution on Y is 4.86 eV, counted from bcc Ba (space group Im-3m). That is for the growth of the host that favours the solute most, with a chemical potential, counted from the element at 0 K, of −0.08 eV for Y, in equilibrium with solid Y₂B₅ (structure by analogy). None of the compounds of Ba that were calculated would form first in that growth, so the heat at saturation is the same. The higher the heat at saturation, the less dissolves there. The other elements' sites weren't calculated, and may be cheaper.", "Relaxing moves the nearest atoms: 12 B by 0.06 to 0.18 Å outwards. The Ba ends 0.18 Å off the site, and as nearest neighbours has 12 B at 2.77 to 2.90 Å and 3 Y at 3.11 to 3.25 Å. By the cell's stress and the host's bulk modulus, each atom of Ba would swell the crystal by 8.9 Å³, or 73% of a mean atom's volume. For the fixed cell's strain, 0.04 eV has been taken off its energy there. For a large misfit, larger cells changed the heats by up to 0.2 eV in our three tests, and may change them by more. This state has no moments, and no run started with one on the solute.", "Its binding energy with a vacancy of B at 2.71 Å is 1.27 eV, so they attract. There the Ba, which is on Y, moves 0.44 Å towards the empty site, which is 16% of the way. With other neighbours it is 0.72 eV for Y at 3.30 Å and −0.05 eV for Y at 3.87 Å. Each is counted from the solute and the vacancy in cells of their own, with every cell corrected for its strain. A lone vacancy takes 1.50 eV on B and 4.43 eV on Y, in the growth for which the heat of solution is given. A kind that takes over 0.3 eV more than the cheapest is rare, and its binding doesn't count.", "No site between the atoms was calculated. Each cell was relaxed again after the Ba, or a lone vacancy's neighbour, had been pushed 0.3 Å off its place, so that no symmetry could hold it. That lowered the cell's energy by 0.03 eV for the lone Ba on Y, and the results above are for that form. A lower form may still have been missed. Zero-point motion and the entropy of vibrations are left out."]}, "run_times": {"this_property": ["Our DFT code, r²SCAN single point, 3 runs (3 atoms, 3,888 k-points): 7 to 8 s each on 4 vCPUs (AMD EPYC), summing to 23 s.", "Our DFT code, r²SCAN single point, 7 runs (6×6×6 k-mesh): from 22 s to 2.0 min (both of those: 54 atoms) on 16 vCPUs (AMD EPYC), summing to 7.2 min.", "Our DFT code, r²SCAN relaxation in a fixed cell, 19 runs (3×3×3 k-mesh): from 9 s (54 atoms, 3 steps) to 39 s (53 atoms, 6 steps) on 16 vCPUs, summing to 7.4 min.", "Its runs, timed or not, include those on the perfect crystal, but not any shared ones behind its elements' energies and its competing phases."]}}